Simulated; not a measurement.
{"formula": "Zr6Cu5Al", "space_group": "Immm", "property": "relaxed structure and formation energy", "method": {"name": "r²SCAN", "program": "our DFT code", "known_error": "On alloys and other crystals with few anions or none in our tests, it missed measured formation enthalpies by 0.05 eV per atom and volumes by 1.5% on average. Its competing phases and elements may have used any of our builds. Put on one zero, their energies agreed within 0.13 meV per atom in nine of ten, but about one magnetic run in fifty ended in another state."}, "notes": ["The hull is built from a list of measured and predicted phases of these elements, in the same method. Most of those were relaxed by a learned potential and then loosely by DFT, which in a few left the potential's cell as it was.", "In our tests the cohesive energies of 22 transition metals missed by 0.4 eV per atom on average, and a compound carries its elements' errors in proportion.", "The states at the Fermi level are averaged over about 0.1 eV.", "A label such as Zr1 counts that element's sites, in the structure's order.", "The formation energy is relative to ω-Zr (lower in r²SCAN than its usual form), fcc Cu and fcc Al.", "Our list of phases has no other structure of this formula, so none was compared.", "r²SCAN can give a metal moments that are too large, or that the real one lacks, and can choose the wrong order."], "structure": {"cell": {"a": 4.626, "b": 6.606, "c": 13.908}, "sites": [["Zr", "4g", 0, 0.2401, 0], ["Zr", "8l", 0, 0.2542, 0.3284], ["Cu", "2b", 0, 0.5, 0.5], ["Cu", "4i", 0, 0, 0.1628], ["Cu", "4j", 0.5, 0, 0.3448], ["Al", "2c", 0.5, 0.5, 0]], "relaxed_in": "r²SCAN", "before_relaxation": {"source": "a calculated one from the Alexandria database", "space_group": "Immm", "cell": {"a": 4.653, "b": 6.598, "c": 13.984}, "sites": [["Zr", "4g", 0, 0.2428, 0], ["Zr", "8l", 0, 0.2526, 0.3304], ["Cu", "2b", 0, 0.5, 0.5], ["Cu", "4i", 0, 0, 0.1648], ["Cu", "4j", 0.5, 0, 0.3409], ["Al", "2c", 0.5, 0.5, 0]]}}, "values": {"formation_energy_eV_per_atom": -0.159, "energy_above_hull_meV_per_atom": 75, "cohesive_energy_eV_per_atom": 4.93, "band_gap_eV": 0.0, "states_at_fermi_level_per_eV_per_atom": 0.71, "unenhanced_sommerfeld_coefficient_mJ_per_K2_per_mol_of_atoms": 1.67, "density_g_per_cm3": 6.97, "volume_Å3_per_atom": 17.71, "magnetic_order": "ferromagnetic", "kind_of_order_is_decided_in_this_method": true, "net_moment_μB_per_formula_unit": 3.54, "dimensions_of_bonding": 3, "is_polar": false, "nearest_neighbours_Å": {"Zr–Cu": 2.76, "Zr–Al": 2.88}, "neighbours": {"Zr1": "6 Cu (4 at 2.76 and 2 at 2.80 Å), 2 Al at 2.88 Å and 6 Zr (1 at 3.17, 4 at 3.32 and 1 at 3.43 Å)", "Zr2": "7 Cu at 2.83 to 2.91 Å, 1 Al at 2.92 Å and 6 Zr at 3.18 to 3.36 Å", "Cu1": "8 Zr (4 at 2.80 and 4 at 2.89 Å), 4 Cu at 3.24 Å and 2 Al at 3.30 Å", "Cu2": "8 Zr (2 at 2.76, 4 at 2.83 and 2 at 2.85 Å) and 4 Cu (2 at 3.24 and 2 at 3.30 Å)", "Cu3": "8 Zr (2 at 2.76, 4 at 2.87 and 2 at 2.91 Å), 2 Al at 3.16 Å and 2 Cu at 3.30 Å", "Al": "8 Zr (4 at 2.88 and 4 at 2.92 Å) and 6 Cu (4 at 3.16 and 2 at 3.30 Å)"}, "lowest_mixture_of_other_formulas": [{"formula": "Zr7Cu10", "space_group": "Cmce", "share_of_atoms": 0.581, "formation_energy_eV_per_atom": -0.183, "structure_is_from": "the Materials Project"}, {"formula": "Zr2Cu", "space_group": "I4/mmm", "share_of_atoms": 0.224, "formation_energy_eV_per_atom": -0.128, "structure_is_from": "the Materials Project"}, {"formula": "Zr4Al3", "space_group": "P6/mmm", "share_of_atoms": 0.194, "formation_energy_eV_per_atom": -0.512, "structure_is_from": "the Materials Project"}], "energy_above_that_mixture_meV_per_atom": 75}, "repeats": [{"of": "relaxation and ground state", "report": ["VASP relaxed Zr₆Cu₅Al again in r²SCAN, from our DFT code's structure but with its own starting spins, with VASP's own PAW files and energies of the elements. Our DFT code's values are in brackets.", "It has space group Immm, with a = 4.629 Å (4.626 Å), b = 6.598 Å (6.606 Å), c = 13.913 Å (13.908 Å), and no atom shifted by more than 0.003 Å within the cell.", "Formation energy: −0.159 eV per atom (−0.159).", "Volume: 17.71 Å³ per atom (17.71).", "Gap: 0.00 eV (0.00).", "Net moment: 3.54 μB per formula unit (3.54).", "Largest site moment: 0.39 μB (0.38).", "Magnetism: ferromagnetic, with a net moment of 3.54 μB per formula unit (μ₀M = 0.194 T). The moments within atomic spheres, whose radii are about 0.4 of each atom's shortest bond and so grow with it, are Zr1 0.16, Zr2 0.39, Cu1 0.05, Cu2 0.09, Cu3 0.07 μB.", "This is the lowest state found from 18 collinear starts. On the structure relaxed from parallel spins, rougher runs with fewer k-points give the states these energies in meV per magnetic atom, by the share of Zr2–Zr2 pairs that are opposed: parallel, 0; none at 3.18 Å, all at 3.25 Å and all at 3.35 Å (0.3 μB on only 2/3 of the Zr), +20; half at 3.18 Å, none at 3.25 Å and all at 3.35 Å (0.3 μB on only 2/3 of the Zr), +27; half at 3.18 Å, none at 3.25 Å and none at 3.35 Å (0.3 μB on only 2/3 of the Zr), +27. With each relaxed and with the full k-points, the best other state lies 17.4 meV per magnetic atom higher. The list leaves out further states, from +34 up. The atoms that count as magnetic here are 2/3 of the Zr."], "run_times": {"this_calculation": ["The learned potential PET-OMat, finite-difference Hessian to precondition DFT's relaxation, 3 runs: from 9 s (24 atoms) to 11 s (12 atoms) on 4 vCPUs (AMD EPYC), summing to 30 s."]}}], "notes_on_the_results": {"notes": ["DFT reaches this structure both by itself and after a learned potential has taken the relaxation's first steps. No distortion of lower symmetry was looked for, except any that an order of spins or orbitals brings, so the crystal may be unstable against one."]}, "run_times": {"relaxation_and_ground_state": ["The learned potential PET-MAD, first guess at the structure, which DFT may not use (12 atoms): 10 s on 4 vCPUs (AMD EPYC).", "Our DFT code, r²SCAN single point, 7 runs (12 atoms): from 18 s (144 k-points, light settings) to 73 s (144 k-points, spin-polarised, light settings) on 4 vCPUs (Intel Xeon), summing to 4.3 min.", "Our DFT code, r²SCAN single point, 13 runs (spin-polarised): from 22 s (24 atoms, 72 k-points, light settings) to 1.9 min (24 atoms, 216 k-points) on 16 vCPUs (Intel Xeon), summing to 13 min.", "Our DFT code, r²SCAN relaxation, 5 runs (spin-polarised): from 12 s (12 atoms, 64 k-points, 4 steps) to 1.8 min (24 atoms, 100 k-points, 5 steps) on 16 vCPUs (Intel Xeon), summing to 4.5 min.", "Our DFT code, r²SCAN single point, 2 runs (12 atoms, 144 k-points, spin-polarised, light settings): 3.5 to 3.7 min each on 4 vCPUs (Intel Xeon).", "Our DFT code, r²SCAN single point, 2 runs (24 atoms, 72 k-points, spin-polarised, light settings): 54 s to 5.2 min each on 16 vCPUs (Intel Xeon).", "Our DFT code, r²SCAN single point with band energies (12 atoms, 432 k-points, bands at 175 k-points, spin-polarised): 53 s on 16 vCPUs (Intel Xeon).", "Together these used 7.3 vCPU-hours."]}}